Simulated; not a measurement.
{"what": "Modifying a surface, as before an etch: added HF, on diamond(111), with one H on each top C atom", "coverage": "6 HF molecules in the cell, which is 6.8 per nm², or 3/8 for each (1×1) cell of the unreconstructed face", "series": "The coverage changes, through 1, 2, 3, 4 and 6 in the cell.", "method": "Plane-wave PAW DFT in our DFT code, with a smooth cutoff centred on 570 eV, a Γ-centred 3×3 mesh, a dipole correction, and Gaussian smearing of 0.02 eV, extrapolated to zero. Slabs and gases were relaxed in r²SCAN+rVV10. RPBE, rev-vdW-DF2 and HSE06 are single points on the r²SCAN+rVV10 structures and lattice, and of those only rev-vdW-DF2 has dispersion. The cell keeps the untreated lattice, so a modified layer can be strained. Energies have no zero-point, thermal or spin–orbit terms, and none is a barrier. Each slab's energy had a search for lower electronic states, spin-polarised ones included (a lighter one in HSE06). Each gas is the lowest of a few shapes, in each functional's own lowest spin, which needn't be the measured ground state.", "starting_surface": "C₉₆H₃₂, over 87.7 Å². The slab was cut from the bulk crystal, with 3 bilayers and an H-capped back. The lowest bilayer and its H are held.", "search": "Basin hopping with short anneals, on the learned potentials PET-MAD-XS and PET-MAD-S (1.6), which have no spin, tried 12,473 structures, with the added atoms on the surface, in its bonds and beneath it. From the lowest, 400 more were tried on another learned potential. In at least one round the lowest there didn't count, as part of its layer had come off or stood too high. The lowest structures at a neighbouring coverage (after a further search) and with other added elements were also tried here, first on a learned potential. The surface's own atoms could move, but none was added or lost. A structure didn't count if a molecule had come off (but for a hydride that hydrogen bonds hold), if two like added atoms had bonded, if one lay among the held atoms, or if it stood over 6 Å above the starting top. DFT calculated 14 of them and relaxed 12, with PET-MAD-S choosing the optimiser's steps. The lowest in this cell needn't be the real surface's form, nor one that it can reach.", "known_errors": "This kind's check against measurements passed for structures, and missed for energies and levels. In r²SCAN+rVV10, 25 bond lengths of adatoms on metals, Si and Ge were off by a mean 1.3% (0.03 Å), and the commonest site was right in all 30 layers, though for I on Ni(100) the lowest structure was a rebuilt one, and not the measured overlayer. It overbound H, O, Cl and I on metals by a mean 12% of the bond to the free atom (0.41 eV in 14 cases, against a mark of 8%), and by 28% in the four with a halogen. On those 14, rev-vdW-DF2 erred by 12% and RPBE by 5%. They take the lowest calculated coverage, which can be below the measured one. In r²SCAN+rVV10, eight changes of a work function, ionisation energy or electron affinity were off by a mean 38% (0.51 eV, against a mark of 25%), and 11 of 12 measured signs were right. The largest error was 87% (2.6 eV), for O on diamond, where the search found a rebuilt layer that the real surface needn't have. No binding energy was checked on a semiconductor. Against nine measured enthalpies of reactions among main-group gases, the bare electronic energies were off by a mean 2% (0.16 eV) in r²SCAN+rVV10, 8% in RPBE, 5% in rev-vdW-DF2 and 2% in HSE06. Against four of tungsten's fluorides, which also lack spin–orbit coupling, r²SCAN+rVV10 overbound by a mean 7% (0.9 eV). Removal energies haven't been checked against measurements, and aren't etch rates. They can jump by several eV between coverages, with how well the hole heals. Of about 1,600 whose remaining atoms another calculation also reached, a fifth were over 10% lower with the rest in its lowest known form. RPBE's removal energies can be far below the others'. In one test each on Si, TiN and HfO₂, relaxing the slabs in RPBE at its own volume raised them by 1, 5 and 19% (up to 0.65 eV), which closed under a fifth of that difference. A second search, twice as hard and from another seed, ended over 0.05 eV a cell above or below the first in 3 of 78 plain overlayers, and in 33 of 76 rebuilt layers. Those 33 differed by a median 3% of the mean reaction energy (0.04 eV), and four by over 10%. On the same structures and one k-point, VASP differed from our DFT code by a mean 0.7% in both 173 reaction energies (0.01 eV) and 100 removal energies (0.03 eV). Lower structures can still have been missed. A rebuilt layer's shift of levels depends on the structure that its search ended in, which all the methods share. In 76 such layers a second search moved it by a mean 22% (0.24 eV) in r²SCAN+rVV10, and by up to 2 eV, with a change of sign. It moved 78 plain overlayers' shifts by a mean 4%, and seven of those by 0.05 to 0.5 eV.", "lowest_structure_in_r²SCAN+rVV10": "Back bonds broken in the cell: 1. Added atoms that lie beneath a neighbour, other than H on N, O or a halogen: 0. Still whole: 5 of the 6 HF. A whole HF that only dispersion holds didn't count, and would probably be lower.", "reaction_energies_eV (negative is downhill)": [{"reaction": "HF(g) → HF(surface, split or whole)", "mean_from_the_starting_surface": {"r²SCAN+rVV10": 0.03, "RPBE": 0.3, "rev-vdW-DF2": 0.08, "HSE06": 0.2}, "methods_on_its_sign": "too near zero to tell", "mean_from_4_to_6_in_the_cell": {"r²SCAN+rVV10": -0.51, "RPBE": -0.25, "rev-vdW-DF2": -0.46, "HSE06": -0.37}}], "taking_off_an_atom": {"about": "The energy to take one atom of the surface into the gas, alone or with ligands from within 5 Å. PET-MAD-S ranked up to 12 unlike atoms that have enough within that reach, mostly with only their own and the nearest others, and DFT relaxed what the easiest of those left behind. That had no further search, so each value is an upper bound on its reaction's energy in this cell. A lone atom was taken from a modified site. Bonds and moves are net changes, since a like atom can drop into the hole. Only these products were tried.", "from_the_starting_surface": [{"leaves_as": "CH(g)", "its_unpaired_electrons_in_r²SCAN+rVV10": 1, "energy_eV": {"r²SCAN+rVV10": 11.48, "RPBE": 10.68, "rev-vdW-DF2": 11.51, "HSE06": 11.79}, "methods_on_the_sign": "they agree", "bonds_cut": {"C–C": 3}, "its_ligands": "It had 1 of its 1 ligand already.", "atoms_tried": 2, "largest_move_of_the_rest_Å": 0.11}], "gave_no_value": ["CF", "CF₂", "CF₄"]}, "the_modified_layer": {"about": "All in r²SCAN+rVV10, as means over each group. For the surface's own atoms, two numbers are the values before and after the modification. Bonds are judged by distance. A back bond joins two of the starting surface's atoms, other than H and terminal groups, and counts as broken once it's 25% longer or another atom has gone into it. ICOHP (more negative for a stronger covalent bond, and not a bond energy) and the bond order ICOBI come from our DFT code's own, still provisional projection, and compare only between bonds of the same elements. Bader's charges are left out where their basins are in doubt. Löwdin's depend on the projection, and show only trends.", "added_atoms": [{"atoms": "5 F, bonded to 1 H", "height_over_those_Å": 0.07, "Bader_charge_e": -0.77, "Löwdin_charge_e": -0.45, "F–H": {"length_Å": 0.96, "ICOHP_eV": -8.93, "ICOBI": 0.61}}, {"atoms": "1 F, bonded to 1 C", "height_over_those_Å": 1.53, "Bader_charge_e": -0.65, "Löwdin_charge_e": -0.34, "F–C": {"length_Å": 1.532, "ICOHP_eV": -7.66, "ICOBI": 0.68}}, {"atoms": "5 H, bonded to 1 F", "height_over_those_Å": -0.07, "Bader_charge_e": 0.76, "Löwdin_charge_e": 0.49, "H–F": {"length_Å": 0.96, "ICOHP_eV": -8.93, "ICOBI": 0.61}}, {"atoms": "1 H, bonded to 1 C", "height_over_those_Å": 1.05, "Bader_charge_e": -0.04, "Löwdin_charge_e": 0.16, "H–C": {"length_Å": 1.047, "ICOHP_eV": -10.22, "ICOBI": 0.83}}], "lowest_and_highest_added_atom_over_the_starting_top_Å": [-2.21, 2.46], "mean_distance_to_the_nearest_like_added_atom_Å": {"H": 2.51, "F": 2.47}, "the_surface's_atoms": [{"atoms": "1 C, bonded to 1 F of the added atoms", "rise_Å": 0.99, "Bader_charge_e": [0.02, 0.29], "change_of_Löwdin_charge_e": 0.23, "back_bonds_an_atom": {"before": 4.0, "kept": 3.0, "broken": 1.0}, "kept_back_bonds": {"to": "C", "length_Å": [1.532, 1.572], "ICOHP_eV": [-10.78, -10.52], "ICOBI": [0.967, 0.969]}}, {"atoms": "1 C, bonded to 1 H of the added atoms", "rise_Å": -0.12, "Bader_charge_e": [0.0, 0.03], "change_of_Löwdin_charge_e": -0.12, "back_bonds_an_atom": {"before": 4.0, "kept": 3.0, "broken": 1.0}, "kept_back_bonds": {"to": "C", "length_Å": [1.54, 1.511], "ICOHP_eV": [-10.67, -11.14], "ICOBI": [0.948, 0.959]}}], "broken_back_bonds_in_the_cell": 1, "held_by_hydrogen_bonds_alone": {"HF": 5}}, "levels_eV": {"about": "The edges are the highest filled and lowest empty levels on the mesh, from the vacuum over the top face. The whole slab's are often states of its untreated back, so the upper half's take only levels with a third or more of their weight above about the starting slab's middle, and can jump by 1 eV or more as a level crosses that share. They are a thin slab's, which may be surface states, and aren't the bulk's ionisation energy or electron affinity.", "edges": {"r²SCAN+rVV10": {"before": {"whole_slab": [-3.81, -0.7], "upper_half": [-3.81, -0.7]}, "after": {"whole_slab": [-4.79, -1.55], "upper_half": [-4.79, -1.04]}}, "HSE06": {"before": {"whole_slab": [-4.24, -0.72], "upper_half": [-4.24, -0.72]}, "after": {"whole_slab": [-5.25, -1.61], "upper_half": [-5.25, -1.04]}}}, "rise_of_the_vacuum_level_over_the_held_atoms'_potential": {"r²SCAN+rVV10": 0.94, "RPBE": 0.91, "rev-vdW-DF2": 0.89, "HSE06": 0.97}}, "other_structures": {"others_that_r²SCAN+rVV10_relaxed_to_within_0.01_to_0.2_eV_a_cell": 3}, "structure": {"about": "Relaxed in r²SCAN+rVV10, in Cartesian Å, and without its 32 deepest atoms.", "cell": [[10.062, 0.0, 0.0], [-5.031, 8.714, 0.0], [0.0, 0.0, 26.0]], "added": ["F 4.45 0.98 11.26", "H 3.53 1.28 11.26", "H 5.62 1.98 11.22", "F 2.11 1.70 11.19", "H 1.47 0.98 11.19", "H 7.94 2.16 11.17", "F 6.35 2.59 11.14", "F -4.36 8.45 11.14", "F 8.86 1.99 11.08", "H 4.90 8.38 10.60", "F 3.75 7.98 9.74", "H 3.77 7.99 6.59"], "others": ["H 2.08 7.01 8.92", "H 5.47 7.00 8.92", "H 8.80 1.23 8.92", "H 3.77 5.05 8.83", "H 6.27 0.74 8.83", "H 1.29 0.75 8.82", "H -1.26 5.08 8.81", "H 0.02 2.92 8.81", "H -2.49 7.27 8.81", "H 2.51 2.91 8.81", "H 6.30 5.05 8.81", "H 5.04 2.91 8.80", "H -0.03 7.27 8.80", "H 1.25 5.05 8.80", "H 3.77 0.72 8.80", "H 7.53 2.93 8.80", "C 3.77 7.99 8.21", "C 5.11 7.22 7.91", "C 2.44 7.22 7.91", "C 8.80 0.82 7.91", "C 3.77 5.07 7.72", "C 6.28 0.73 7.72", "C 1.26 0.73 7.72", "C -1.26 5.08 7.71", "C 0.01 2.91 7.70", "C 2.52 2.90 7.70", "C 6.29 5.07 7.70", "C 1.26 5.07 7.70", "C 5.03 2.90 7.70", "C -0.01 7.26 7.70", "C 7.54 2.91 7.70", "C -2.51 7.26 7.70", "C 3.77 0.73 7.70", "C 2.53 5.82 7.25", "C 1.27 7.99 7.25", "C 5.02 5.81 7.25", "C -3.78 7.99 7.25", "C 7.55 1.44 7.24", "C 0.00 1.44 7.24", "C 3.77 3.63 7.22", "C 5.03 1.45 7.22", "C -2.52 5.81 7.22", "C 0.00 5.81 7.22", "C -1.26 3.63 7.22", "C 2.52 1.45 7.22", "C 1.26 3.63 7.21", "C 6.29 3.63 7.21", "C -1.26 7.99 7.21", "C 2.52 5.82 5.68", "C 1.27 7.98 5.68", "C 5.03 5.82 5.68", "C 7.56 1.44 5.68", "C -3.79 7.98 5.68", "C -0.01 1.44 5.68", "C 5.03 1.45 5.67", "C 3.77 3.63 5.67", "C 2.51 1.45 5.67", "C 0.00 5.81 5.67", "C -2.52 5.81 5.67", "C -1.26 3.63 5.67", "C 1.26 3.63 5.67", "C 6.29 3.63 5.67", "C -1.26 7.99 5.67", "C 3.77 7.99 5.55", "C 1.26 6.54 5.16", "C 6.29 6.54 5.16", "C 8.80 2.18 5.16", "C 2.52 4.36 5.16", "C 0.00 8.71 5.16", "C 5.03 4.36 5.16", "C -2.52 8.71 5.16", "C 6.29 2.18 5.16", "C 1.25 2.18 5.16", "C 3.77 2.18 5.16", "C -1.26 6.54 5.16", "C 7.55 4.36 5.16", "C 0.00 4.36 5.16", "C 3.77 6.53 5.14", "C 7.54 0.00 5.14", "C 0.00 0.00 5.14", "C -1.26 6.54 3.61", "C 2.52 0.00 3.61", "C 1.26 2.18 3.61", "C 0.00 4.36 3.61", "C 1.26 6.54 3.61", "C 5.03 0.00 3.61", "C 3.77 2.18 3.61", "C 2.52 4.36 3.61", "C 3.77 6.54 3.61", "C 7.55 0.00 3.61", "C 6.29 2.18 3.61", "C 5.03 4.36 3.61", "C 6.29 6.54 3.61", "C 0.00 0.00 3.61", "C -1.26 2.18 3.61", "C -2.52 4.36 3.61"]}, "beyond_DFT": {"method": "The RPA is exact exchange and the random-phase approximation's correlation on PBEsol's orbitals, in our DFT code, as single points without spin on the r²SCAN+rVV10 structures, and rSE adds renormalised single excitations. The slabs have one shifted k-point, or 2×2 where that needed a large correction, and 10 Å or more of vacuum, and the response a cutoff of 200 eV, with our DFT code's own corrections for the mesh and that cutoff. A 2×2 mesh moved three such energies by at most 2%, and six with large corrections by 1 to 22% (about 0.02 eV at most). 400 eV moved three on Si(100) by about 1%. These values haven't been checked against measurements.", "k_mesh": "1×1", "reaction": "HF(g) → HF(surface, split or whole)", "mean_from_the_starting_surface_eV": {"RPA": 0.19, "RPA+rSE": 0.05}}, "run_times": ["r²SCAN+rVV10 relaxation of the starting surface in our DFT code, with other functionals' single points (128 atoms): 671 s on 16 vCPUs (AMD EPYC 9755).", "r²SCAN+rVV10 relaxations of a gas in our DFT code, with other functionals' single points, 2 runs (2 atoms): 1,543 to 1,851 s each on 8 vCPUs (AMD EPYC).", "relaxations with the treatment undone, on the learned potential PET-MAD-S (1.6): 40 s on 16 vCPUs (AMD EPYC 9755).", "r²SCAN+rVV10 relaxations of the surfaces that products leave behind, in our DFT code, with other functionals' single points, 2 runs (126 to 138 atoms): 2,547 to 3,069 s each on 16 vCPUs (Intel Xeon 6975P-C).", "HSE06 single points in our DFT code, from r²SCAN+rVV10's states, 2 runs (128 to 140 atoms): 38 to 67 s each on one H100.", "a look for atoms to remove, on the learned potential PET-MAD-S (1.6), 2 runs: 130 to 218 s each on 16 vCPUs (AMD EPYC 9755, Intel Xeon 6975P-C).", "basin hopping on the learned potentials PET-MAD-XS and PET-MAD-S (1.6), 4 runs (140 atoms): 3,374 to 6,896 s each on 16 vCPUs (AMD EPYC, Intel Xeon).", "random changes to structures, with no calculation, 2 runs: 12 s each on 4 vCPUs (Intel Xeon).", "relaxations with a learned potential, and not DFT, 5 runs (140 atoms): 2 to 61 s each on one shared H100.", "r²SCAN+rVV10 relaxations of a coverage's candidates in our DFT code, with other functionals' single points (140 atoms): 2,450 s on 16 vCPUs (Intel Xeon).", "the RPA on PBEsol's orbitals, in our DFT code, 2 runs (128 to 140 atoms): 27 s each on one H100.", "the RPA on PBEsol's orbitals, in our DFT code (2 atoms): 10 s on one H200."]}